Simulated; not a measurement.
{"material": "amorphous Hf₆₀Y₁₆Zr₁₆Mg₈ oxide", "nominal_atomic_percent": {"Hf": 21.13, "Mg": 2.82, "O": 64.79, "Y": 5.63, "Zr": 5.63}, "how_its_cells_were_made": "The learned potential PET-MAD-S 1.6 cooled 6 melts of about 100 atoms (starting temperature 4200 to 4500 K) at 92 to 99 K/ps, with its pressure corrected to DFT's, to 45% of their starting temperature, and then to 300 K in a few ps. VASP, in r²SCAN+rVV10 without spin, then relaxed each glass's atoms and volume at 0 K. Springs kept the hot anions from pairing. So fast a quench leaves more disorder than a real glass has, and the composition may really crystallise or unmix.", "cell": "Number 2 of 6. One cell's values scatter about the glass's.", "atoms_in_the_cell": {"Hf": 22, "Mg": 3, "O": 66, "Y": 6, "Zr": 5}, "structure": {"method": "A learned potential's quench, last relaxed in r²SCAN+rVV10 by our DFT code.", "cubic_cell_side_angstrom": 10.886, "positions_angstrom": {"Hf": [[0.46, 6.41, 0.12], [9.94, 0.34, 0.19], [6.1, 7.98, 8.26], [2.33, 9.16, 0.3], [2.73, 7.91, 5.44], [2.24, 0.03, 7.66], [4.45, 10.24, 3.27], [6.15, 8.5, 1.14], [7.68, 2.36, 5.47], [3.87, 2.17, 5.28], [8.89, 7.07, 2.27], [1.23, 5.01, 2.91], [6.18, 7.87, 4.66], [3.65, 6.32, 10.11], [7.28, 1.35, 1.93], [9.03, 7.88, 9.21], [9.38, 10.59, 7.72], [9.91, 8.01, 5.71], [8.39, 10.09, 3.93], [1.87, 3.03, 9.7], [0.81, 9.29, 3.08], [4.85, 3.62, 0.52]], "Mg": [[10.2, 3.4, 0.65], [1.16, 7.61, 8.05], [9.43, 4.85, 5.02]], "O": [[9.81, 8.55, 3.36], [0.55, 4.88, 4.76], [1.89, 2.54, 5.43], [9.85, 10.17, 5.48], [3.39, 10.47, 1.41], [10.59, 6.54, 9.05], [5.97, 10.46, 1.6], [9.36, 7.15, 0.26], [10.31, 8.61, 7.58], [3.81, 1.26, 3.48], [4.89, 8.18, 2.76], [0.66, 4.5, 10.6], [7.09, 6.57, 1.49], [0.79, 0.33, 3.53], [0.81, 7.99, 4.79], [3.38, 4.37, 9.89], [4.96, 9.56, 8.4], [7.2, 4.35, 5.3], [8.0, 0.68, 6.63], [2.7, 9.26, 3.76], [8.71, 1.23, 3.97], [3.66, 0.47, 6.27], [7.8, 6.24, 8.67], [7.8, 9.14, 7.95], [0.72, 10.42, 1.11], [5.73, 2.09, 6.07], [6.95, 8.03, 10.21], [2.98, 1.68, 8.66], [2.76, 6.19, 3.97], [0.79, 3.2, 2.36], [6.34, 10.41, 4.3], [6.16, 6.95, 6.48], [9.57, 3.1, 5.86], [8.68, 10.64, 1.8], [6.05, 4.06, 9.67], [4.6, 8.84, 5.36], [5.06, 5.74, 0.52], [5.98, 1.85, 0.38], [9.65, 6.17, 6.41], [0.98, 3.85, 7.97], [8.51, 5.56, 3.47], [4.89, 6.4, 8.64], [7.7, 3.37, 7.75], [0.5, 1.85, 10.78], [8.72, 2.02, 0.71], [3.9, 4.09, 6.18], [2.43, 10.23, 9.56], [1.94, 7.44, 9.89], [5.58, 6.09, 3.95], [9.06, 1.09, 9.21], [2.2, 6.43, 6.81], [4.18, 8.15, 0.27], [9.8, 9.67, 9.82], [4.56, 4.21, 2.5], [6.94, 4.0, 1.27], [1.11, 8.01, 1.49], [0.37, 0.58, 7.32], [6.06, 1.13, 8.78], [10.58, 5.79, 2.0], [2.43, 5.79, 1.28], [7.41, 8.49, 2.82], [3.3, 2.26, 0.37], [8.0, 8.45, 5.26], [8.8, 4.23, 10.18], [6.68, 2.52, 3.49], [2.16, 9.02, 7.0]], "Y": [[9.6, 4.65, 8.09], [1.93, 1.37, 1.91], [5.92, 4.76, 7.16], [4.45, 0.54, 10.11], [5.87, 0.0, 6.85], [10.82, 1.4, 5.19]], "Zr": [[6.68, 4.55, 3.23], [7.44, 2.38, 9.51], [7.23, 5.49, 10.59], [4.09, 6.25, 2.47], [1.89, 4.49, 6.29]]}}, "density": {"method": "The volume that VASP's r²SCAN+rVV10 gave after the learned potential's quench.", "known_error": "It was 4% from the measured density (root mean square) in 45 oxide glasses and dense films.", "g_per_cm3": 7.78}, "thermal_conductivity": {"method": "Calculated by the harmonic theory of Allen and Feldman, in r²SCAN+rVV10 without spin, by our plane-wave PAW DFT code. That relaxed the cell's atoms again at its volume, to 0.003 eV/Å, and found its force constants by perturbation theory, at 500 eV and Γ. They were interpolated to 4×4×4 wavevectors, with the long-ranged forces of the Born charges. A mode's diffusivity sums its couplings to the others by the heat flux, and we gave that sum's delta function a Gaussian's standard deviation of 1.1 meV, which is four spacings of the lower half of the modes. The modes have Bose–Einstein statistics, and the structure is frozen at every temperature. Anharmonicity, the long free paths of sound waves, any electrons' heat and a film's interfaces are left out.", "known_error": "It usually reads low, and it failed its check on films. For about 55 bulk oxide glasses at room temperature, it gave a median 0.8 of the measured value, and 0.65 to 1.1 for eight in ten. About a quarter of those were measured as diffusivities, which we multiplied by our own heat capacities. For 19 oxide and nitride films the median was 0.8 too, but that range was 0.5 to 1.6, and it predicted the changes between one laboratory's films no better than assuming none. In–Zn and In–Ga–Zn oxides read 0.45 to 0.75, and no oxide of Hf or Zr could be checked. Other temperatures are nearly unchecked, and the cold values can be much lower still, as Si₃N₄'s was at 100 K.", "at_300_k_w_per_m_k": 0.848, "along_x_y_and_z_at_300_k_w_per_m_k": [0.865, 0.882, 0.795], "by_temperature_w_per_m_k": {"100 K": 0.42, "150 K": 0.582, "200 K": 0.702, "250 K": 0.787, "300 K": 0.848, "400 K": 0.922, "500 K": 0.963, "600 K": 0.987}}, "dielectric_response": {"method": "Perturbation theory in r²SCAN+rVV10 by our DFT code, on a shifted 2×2×2 mesh, with the ions' part from the harmonic modes at Γ. One soft mode can dominate that part in a cell.", "known_error": "These weren't themselves checked against measurements. In 356 oxide cells both constants were a median 2% above those of a method in VASP, whose static constant erred by about 25% against measured oxides. That one was 1.6 to 1.8 times too high for five of nine films with much La or Zr, and only 0.4 to 0.6 of the four highest measured constants, those of Nb₂O₅, SrTa₂O₆, LaLuO₃ and a bismuth borate.", "electronic_dielectric_constant": 4.24, "static_dielectric_constant": 19.3, "mean_born_charges_e": {"Hf": 4.86, "Mg": 2.17, "O": -2.45, "Y": 3.96, "Zr": 4.87}}, "run_times": ["r²SCAN+rVV10 relaxation, perturbation theory with a field and Allen–Feldman sums in our DFT code (102 atoms): 823 s on 16 vCPUs (AMD EPYC)."]}